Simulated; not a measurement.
{"formula": "K3La2DyTe6", "space_group": "C2/m", "property": "relaxed structure and formation energy", "method": {"name": "r²SCAN+rVV10", "program": "our DFT code"}, "notes": ["A learned potential took the relaxation's first steps, and DFT finished it. No distortion of lower symmetry was looked for, except any that an order of spins or orbitals brings, so the crystal may be unstable against one.", "The values with spin–orbit coupling rest on a further run, with no atom moved. All the others leave it out. In our tests on six compounds, our DFT code and VASP differed by 0.01 eV per atom on average in the coupling's effect on the formation energy.", "The hull is built from a list of measured and predicted phases of these elements, in the same method. Most of those were relaxed by a learned potential and then loosely by DFT, which in a few left the potential's cell as it was.", "A label such as K1 counts that element's sites, in the structure's order.", "The formation energy is relative to bcc K, double hcp La, hcp Dy (taken without spin, though weak 5d moments would lower that metal by about 20 meV per atom in r²SCAN with 4f frozen) and trigonal Te.", "Our list of phases has no other structure of this formula, so none was compared.", "Dy is calculated as trivalent, with its 4f electrons held in the core, so their moment and levels are left out. Its PAW file is pslibrary's, regenerated with an added f projector that was set by agreement with VASP.", "Holding 4f in the core leaves false steps in formation energy from one lanthanide to the next. The energy above the hull mostly cancels these steps. A frozen 4f shell overstates the lanthanides' contraction. In our r²SCAN tests against measured cells, insulators' volumes were typically 2% too large with Pr or Nd and 1 to 2% too small with Dy to Tm, against 0.5% too large with Y, La or Lu.", "The gap in r²SCAN+rVV10 is typically 20 to 30% too narrow, by our tests.", "With spin–orbit coupling a gap in r²SCAN+rVV10 is usually too narrow, so it needn't be nearer the real one than the gap without.", "Its values with spin–orbit coupling are our DFT code's without it, plus the changes that VASP finds in r²SCAN, since our DFT code can't add it with our PAW files that hold 4f electrons in the core."], "values": {"formation_energy_eV_per_atom": -1.71, "energy_above_hull_meV_per_atom": 5, "band_gap_eV": 1.8, "gap_is_direct": false, "least_direct_gap_eV": 2.21, "density_g_per_cm3": 4.93, "volume_Å3_per_atom": 37.17, "magnetic_order_without_4f_moments": "none", "formation_energy_with_spin_orbit_eV_per_atom": -1.698, "band_gap_with_spin_orbit_eV": 1.55, "least_direct_gap_with_spin_orbit_eV": 2.08, "dimensions_of_bonding": 3, "is_polar": false, "nearest_neighbours_Å": {"Dy–Te": 3.11, "La–Te": 3.23, "K–Te": 3.48}, "neighbours": {"K1": "6 Te (4 at 3.48 and 2 at 3.58 Å) [KTe₆ octahedron, angles 80 to 100°]", "K2": "6 Te (2 at 3.48, 2 at 3.50 and 2 at 3.55 Å) [KTe₆ octahedron, angles 79 to 99°]", "La": "6 Te at 3.23 Å [LaTe₆ octahedron, angles 85 to 93°]", "Dy": "6 Te at 3.11 Å [DyTe₆ octahedron]", "Te1": "1 Dy at 3.11 Å, 2 La at 3.23 Å and 3 K (2 at 3.50 and 1 at 3.58 Å)", "Te2": "1 Dy at 3.11 Å, 2 La at 3.23 Å and 3 K (2 at 3.48 and 1 at 3.55 Å)"}, "lowest_mixture_of_other_formulas": [{"formula": "KLaTe2", "space_group": "R-3m", "share_of_atoms": 0.667, "formation_energy_eV_per_atom": -1.745, "structure_is_from": "the Materials Project"}, {"formula": "KDyTe2", "space_group": "R-3m", "share_of_atoms": 0.333, "formation_energy_eV_per_atom": -1.656, "structure_is_by_analogy": true}], "energy_above_that_mixture_meV_per_atom": 5}, "structure": {"cell": {"a": 7.981, "b": 13.825, "c": 8.514, "beta": 108.24}, "sites": [["K", "2a", 0, 0, 0], ["K", "4g", 0, 0.33, 0], ["La", "4h", 0, 0.1662, 0.5], ["Dy", "2d", 0, 0.5, 0.5], ["Te", "4i", 0.2513, 0, 0.718], ["Te", "8j", 0.2332, 0.339, 0.717]], "relaxed_in": "r²SCAN+rVV10", "before_relaxation": {"source": "a calculated one from the Alexandria database", "space_group": "C2/m", "cell": {"a": 8.04, "b": 13.927, "c": 8.659, "beta": 108.07}, "sites": [["K", "2a", 0, 0, 0], ["K", "4g", 0, 0.3308, 0], ["La", "4h", 0, 0.1663, 0.5], ["Dy", "2d", 0, 0.5, 0.5], ["Te", "4i", 0.2491, 0, 0.7137], ["Te", "8j", 0.2323, 0.3387, 0.7132]]}}, "notes_on_the_results": {"notes": ["Through its 6 Te, La shares edges with 3 La and 3 Dy. Through its 6 Te, Dy shares edges with 6 La. That count leaves out K.", "No moments survive from a start with parallel spins.", "The band gap is indirect, from Γ to the zone-boundary point k = (0, 1, 0). The least direct gap lies at a point near k = (0, 0.83, 0). Here k is in the reciprocal axes of the conventional cell.", "In VASP's r²SCAN, the gap with spin–orbit coupling is 1.59 eV, against 1.84 eV without it. Its band edges weren't searched for again with spin–orbit coupling, so its gap with that may be too wide."], "on_the_method": {"known_error": "On compounds with a large volume per atom in our tests, it missed measured formation enthalpies by 0.06 eV per atom and volumes by 1.7% on average. Its competing phases and elements may have used any of our builds. Put on one zero, their energies agreed within 0.13 meV per atom in nine of ten, but about one magnetic run in fifty ended in another state."}}, "run_times": {"relaxation_and_ground_state": ["The learned potential PET-OMat, first guess at the structure, which DFT may not use (12 atoms): 9 s on 4 vCPUs (AMD EPYC).", "Our DFT code, r²SCAN+rVV10 single point (12 atoms, 3×3×3 k-mesh, spin-polarised): 25 s on 4 vCPUs (Intel Xeon).", "Our DFT code, r²SCAN+rVV10 relaxation, 2 runs (12 atoms): 12 s (100 k-points, 2 steps) and 24 s (3×3×3 k-mesh, 6 steps) on 16 vCPUs (Intel Xeon).", "Our DFT code, r²SCAN+rVV10 single point with band energies, 2 runs (12 atoms, 3×3×3 k-mesh): 19 s (bands at 47 k-points) and 24 s (bands at 66 k-points) on 16 vCPUs (Intel Xeon).", "Our DFT code, r²SCAN+rVV10 single point with band energies (12 atoms, 3×3×3 k-mesh, bands at 9 k-points): 20 s on 4 vCPUs (Intel Xeon)."]}}